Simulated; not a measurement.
{"material": "amorphous Si₆₃La₂₇Sc₁₀ oxynitride with 20% N", "family": "silicate, aluminate and oxynitride glasses", "design": {"Al": 0, "Mg": 0, "Sr": 0, "La": 27, "Y": 0, "Sc": 10, "Ta": 0, "Ti": 0, "nitrogen": 20}, "nominal_atomic_percent": {"Si": 23.77, "La": 10.19, "Sc": 3.77, "O": 49.81, "N": 12.45}, "method": "A learned potential (a NEP fitted to r²SCAN) cooled 16 melts of about 401 atoms from 3910 K at 7 K/ps in LAMMPS. Anions were kept from pairing in the melts, and any percentage of N in the name is of the anions. The densities and neighbours are the potential's, at 300 K, over the 16 that stayed amorphous. The mean coordination counts the anions around a cation, which lie within 3.2 Å of La, 2.75 Å of Sc and 2.1 Å of Si, or 0.1 Å more for nitrogen. The neighbours are counted in the same way. The rest are means over small cells, which the potential quenched faster. r²SCAN in the DFT code relaxed the atoms without spin, in a cell whose volume the potential had set, and HSE06 was run on the result. A gap lies between a cell's highest filled and lowest empty levels at Γ, so tail and defect states count. The formation energy is from the elements' crystals and O₂ and N₂ molecules, with no correction. The quench is many orders of magnitude faster than any real melt's, and the glass has no hydrogen or pores, so a deposited film may be denser or lighter. This composition may crystallise, unmix or lose nitrogen when it is really melted.", "check_against_measurements": {"summary": "This method's density was compared with 56 measurements on bulk silicate, aluminate and oxynitride glasses, of which 23 were new after the potential's last refit. It was 4% low on average and 11% low at worst, in the only glass with Ta, and a change between two glasses was off by 3.7% (root mean square). Only one glass had Ti, and every one with nitrogen also had Mg, Sr, Sc, Y or La. The number density is the same quantity over the known mean mass, so it has the same errors. No deposited film was compared, and nor was any gap, formation energy or coordination number.", "properties": {"density": {"bar": "met", "least_change_taken_as_resolved": "8%"}, "number density": {"bar": "met", "least_change_taken_as_resolved": "8%"}}}, "density_g_per_cm3": {"mean": 3.872, "standard_error": 0.011}, "atoms_per_nm3": {"mean": 72.31, "standard_error": 0.2}, "mean_coordination": {"mean": 5.029, "standard_error": 0.011}, "formation_energy_ev_per_atom": {"mean": -2.825, "standard_error": 0.012}, "r2scan_gap_ev": {"mean": 3.444, "standard_error": 0.129}, "hse06_gap_ev": {"mean": 4.61, "standard_error": 0.112}, "each_glass_density_g_per_cm3": [3.936, 3.84, 3.858, 3.915, 3.87, 3.925, 3.856, 3.858, 3.874, 3.813, 3.815, 3.814, 3.857, 3.853, 3.901, 3.968], "neighbours": {"La": {"O": {"number": 6.112, "distance_angstrom": 2.583}, "N": {"number": 1.104, "distance_angstrom": 2.692}}, "Sc": {"O": {"number": 4.697, "distance_angstrom": 2.155}, "N": {"number": 0.905, "distance_angstrom": 2.24}}, "Si": {"O": {"number": 2.812, "distance_angstrom": 1.646}, "N": {"number": 1.19, "distance_angstrom": 1.717}}}, "small_cells": {"asked": 6, "relaxed": 6, "with_hse06": 6, "whose_relaxation_ended_early": 0, "with_crystalline_order": 0}, "run_times": ["a learned potential's quench at 7 K/ps in LAMMPS, 4 melts to a run, 4 runs (400 to 403 atoms): 2,684 to 2,758 s each on 4 vCPUs (Intel Xeon).", "a learned potential's quench of 6 small cells in LAMMPS (82 atoms): 300 s on 4 vCPUs (AMD EPYC).", "r²SCAN relaxation, 6 runs (77 to 82 atoms): 40 to 132 s each on 16 vCPUs (AMD EPYC, Intel Xeon).", "r²SCAN single point, 6 runs (77 to 82 atoms): 7 to 20 s each on 16 vCPUs (AMD EPYC, Intel Xeon).", "HSE06 single point, 6 runs (77 to 82 atoms): 17 to 31 s each on 16 vCPUs (AMD EPYC, Intel Xeon)."]}